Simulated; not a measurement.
{"formula": "CaInSn4", "space_group": "Cmmm", "property": "orbital make-up of the electronic states", "method": {"name": "r²SCAN, with Löwdin's projections of the states", "program": "our DFT code", "known_error": "In our tests on 61 crystals, our DFT code and VASP agreed within 0.05 eV on a centre and 1 point on a share nine times in ten, but another choice of orbitals often changes a share by 10 to 60% of itself, and typically moves a centre by 0.1 eV, or by 0.3 for an early metal's d and 0.7 for a metal's p."}, "notes": ["Our DFT code projects the states on free atoms' orbitals, made orthogonal by Löwdin's method, and our own script averages over energy, so counts and shares are approximate.", "A shell's centre is the mean energy of the middle 80% of its filled states, over all its element's atoms, and its marks are the means around their 10% and 90% points. Its count includes its share of the bonds, so a formally empty shell has one too.", "Energies are from the Fermi level, and states are counted down to −17 eV. A shell may have gaps between its marks, so its centre is a mean and needn't be a level. Weight in a distant band can pull a mark far out, and the centre too.", "Densities of states are of both spins, and are converged to about 5%, except beside narrow peaks and in dips. Those at the Fermi level are averaged over about 0.1 eV, so beside a steep edge they take in its tail.", "The rest of the states lies in shells that aren't named, such as most elements' outer s, or in no orbital, as between the atoms. Most metals' empty p shells aren't projected on, so their neighbours' counts and shares take in part of that weight.", "The empty d shell of Ca is projected on for the shares, and not for the counts.", "The d shell of Ca is wide enough to take in part of the neighbours' states, so its weight at the Fermi level can be too high.", "These states are calculated without spin–orbit coupling, which would split In 5p and Sn 5p.", "The remaining notes are on the crystal's structure and ground state.", "r²SCAN puts grey tin, the reference for Sn, about 0.1 eV per atom too far below white tin, the metal (against the real difference in Mehl et al., arXiv:2010.07168). So a metal's formation energy can be about 0.1 eV too high for each Sn atom, as our fit to measured intermetallics also finds, with a wide scatter. That changes its energy above the hull only where elemental Sn is a competing phase."], "structure": {"cell": {"a": 5.033, "b": 12.241, "c": 5.325}, "sites": [["Ca", "2a", 0, 0, 0], ["In", "2c", 0.5, 0, 0.5], ["Sn", "4i", 0, 0.3175, 0], ["Sn", "4j", 0, 0.1735, 0.5]], "relaxed_in": "r²SCAN", "starting_structure": "a calculated one from the Alexandria database"}, "values": {"filled_shells": {"In 5s": {"electrons_per_atom": 1.5, "centre_eV": -4.76, "lower_mark_eV": -8.0, "upper_mark_eV": -1.2}, "In 5p": {"electrons_per_atom": 1.9, "centre_eV": -3.29, "lower_mark_eV": -8.3, "upper_mark_eV": -0.6}, "Sn 5s": {"electrons_per_atom": 1.6, "centre_eV": -6.78, "lower_mark_eV": -10.1, "upper_mark_eV": -2.1}, "Sn 5p": {"electrons_per_atom": 2.5, "centre_eV": -3.05, "lower_mark_eV": -8.0, "upper_mark_eV": -0.5}}, "states_at_the_fermi_level_per_eV_per_atom": 0.49, "mean_states_per_eV_per_atom_in_ranges_from_the_fermi_level": {"−1.5 to 0 eV": 0.48, "−0.3 to 0 eV": 0.45, "0 to 0.3 eV": 0.5, "0 to 1.5 eV": 0.55}, "shares_at_the_fermi_level_percent": {"Sn 5p": 58, "In 5p": 11, "Ca 3d": 11, "Sn 5s": 10, "In 5s": 4, "the rest": 6}, "states_at_the_fermi_level_per_eV_per_atom_of_its_element": {"Ca 3d": 0.32, "In 5s": 0.12, "In 5p": 0.33, "Sn 5s": 0.071, "Sn 5p": 0.42}}, "ground_state": {"method": "r²SCAN", "program": "our DFT code", "energy_above_hull_meV_per_atom": 172, "magnetic_order": "none"}, "notes_on_the_results": {"notes": ["Within 1.5 eV of the Fermi level the density of states, per eV and atom and averaged over about 0.1 eV, is highest (0.66) at +0.80 eV. Within 1.5 eV of the Fermi level it is lowest (0.41) at −0.25 eV."]}, "run_times": {"this_property": ["Our DFT code, r²SCAN single point with density of states, 2 runs (6 atoms, 448 k-points, 2,548-point k-mesh for the density of states): 28 to 30 s each on 16 vCPUs (Intel Xeon).", "Of these, the runs added for the analysis of the shells (methods run: r²SCAN) used 7.5 vCPU-minutes.", "Of these, the runs added for the analysis of the Fermi level (methods run: r²SCAN) used 8.0 vCPU-minutes.", "A calculation may also rest on runs that weren't added for it."]}}